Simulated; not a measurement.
{"formula": "HfWB2", "space_group": "Amm2", "property": "plasma frequency and Fermi velocity", "method": {"name": "r²SCAN", "program": "The DFT code and BoltzTraP2 26.3.1", "known_error": "In our tests on 28 metals, its plasma frequencies missed the measured ones by 13% in the median and were mostly too high, most of all in the magnets Fe and FeSn, at 1.7 and 2.6 times the measured."}, "notes": ["BoltzTraP2 interpolated the bands from 688 irreducible k-points. The sums over the Fermi surface are at 300 K, without spin–orbit coupling. The plasma frequency is Drude's, unscreened. All electrons are taken to have one mean free path λ, which isn't calculated. Correlations that make electrons heavier are left out."], "values": {"plasma_frequency_eV": 3.34, "rms_fermi_velocity_1e5_m_per_s": 5.78, "resistivity_times_mean_free_path_1e-16_ohm_m2": 27.3, "lowest_plasma_frequency_eV": 2.79, "highest_plasma_frequency_eV": 3.72, "resistivity_times_mean_free_path_along_best_axis_1e-16_ohm_m2": 22.0, "resistivity_times_mean_free_path_along_worst_axis_1e-16_ohm_m2": 37.5}, "structure": {"cell": {"a": 3.157, "b": 3.267, "c": 8.822}, "sites": [["Hf", "2a", 0, 0, 0], ["W", "2b", 0.5, 0, 0.2896], ["B", "2a", 0, 0, 0.7098], ["B", "2b", 0.5, 0, 0.5987]], "relaxed_in": "r²SCAN", "starting_structure": "a calculated one from the Alexandria database"}, "ground_state": {"method": "r²SCAN", "program": "dft", "energy_above_hull_meV_per_atom": 99, "magnetic_order": "none"}, "notes_on_the_results": {"notes": ["The plasma frequency is 3.72 eV along a, 3.44 along c and 2.79 along b, with a root mean square of 3.34. On their own k-mesh, these sums have 0.15 states per eV and atom at the Fermi level.", "The resistivity times λ is 22.0 × 10⁻¹⁶ Ω m² along a, 26.4 along c and 37.5 along b, with a harmonic mean of 27.3."]}, "run_times": {"this_property": ["r²SCAN single point with band energies, 3 runs (4 atoms, 972 k-points): from 25 s (bands at 268 k-points) to 34 s (bands at 688 k-points) on 4 vCPUs (Intel Xeon), summing to 86 s.", "BoltzTraP2, band interpolation and Boltzmann transport, 2 runs (4 atoms): 9 s (3 bands, 268 irreducible k-points) and 10 s (4 bands, 688 irreducible k-points) on 4 vCPUs (AMD EPYC).", "Together these used 7.0 vCPU-minutes."]}}